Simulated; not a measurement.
{"formula": "Sr3Pd3Cu", "space_group": "C2/m", "property": "relaxed structure and formation energy", "method": {"name": "r²SCAN", "program": "dft", "known_error": "On alloys and other crystals with few anions or none in our tests, it missed measured formation enthalpies by 0.05 eV per atom and volumes by 1.5% on average. Its competing phases and elements may have used any of our builds. Put on one zero, their energies agreed within 0.13 meV per atom in nine of ten, but about one magnetic run in fifty ended in another state."}, "notes": ["A learned potential took the relaxation's first steps, and DFT finished it. No distortion of lower symmetry was looked for, except any that an order of spins or orbitals brings, so the crystal may be unstable against one.", "The hull is built from a list of measured and predicted phases of these elements, in the same method. Most of those were relaxed by a learned potential and then loosely by DFT, which in a few left the potential's cell as it was.", "In our tests the cohesive energies of 22 transition metals missed by 0.4 eV per atom on average, and a compound carries its elements' errors in proportion.", "The states at the Fermi level are averaged over about 0.1 eV.", "A label such as Sr1 counts that element's sites, in the structure's order.", "The formation energy is relative to fcc Sr (ferromagnetic in r²SCAN, unlike the real metal; the moments lower that metal by about 8 meV per Sr atom), fcc Pd (ferromagnetic in r²SCAN, unlike the real metal; the moments lower that metal by about 10 meV per Pd atom) and fcc Cu.", "Our list of phases has no other structure of this formula, so none was compared."], "structure": {"cell": {"a": 11.118, "b": 4.366, "c": 15.242, "beta": 110.7}, "sites": [["Sr", "4i", 0.0362, 0, 0.3892], ["Sr", "4i", 0.1018, 0, 0.922], ["Sr", "4i", 0.2497, 0, 0.2363], ["Pd", "4i", 0.3618, 0, 0.4581], ["Pd", "4i", 0.3912, 0, 0.9201], ["Pd", "4i", 0.4505, 0, 0.759], ["Cu", "4i", 0.2583, 0, 0.5978]], "relaxed_in": "r²SCAN", "before_relaxation": {"source": "a calculated one from the Alexandria database", "space_group": "C2/m", "cell": {"a": 11.232, "b": 4.389, "c": 15.438, "beta": 110.76}, "sites": [["Sr", "4i", 0.0359, 0, 0.3891], ["Sr", "4i", 0.1021, 0, 0.9222], ["Sr", "4i", 0.2489, 0, 0.2358], ["Pd", "4i", 0.3624, 0, 0.4578], ["Pd", "4i", 0.3903, 0, 0.9204], ["Pd", "4i", 0.4537, 0, 0.7605], ["Cu", "4i", 0.2599, 0, 0.5997]]}}, "values": {"formation_energy_eV_per_atom": -0.486, "energy_above_hull_meV_per_atom": 34, "cohesive_energy_eV_per_atom": 3.57, "band_gap_eV": 0.0, "states_at_fermi_level_per_eV_per_atom": 0.3, "unenhanced_sommerfeld_coefficient_mJ_per_K2_per_mol_of_atoms": 0.7, "density_g_per_cm3": 6.2, "volume_Å3_per_atom": 24.72, "magnetic_order": "none", "dimensions_of_bonding": 3, "is_polar": false, "nearest_neighbours_Å": {"Pd–Cu": 2.54, "Pd–Pd": 2.76, "Sr–Pd": 3.1}, "neighbours": {"Sr1": "7 Pd at 3.10 to 3.39 Å, 4 Cu (2 at 3.12, 1 at 3.27 and 1 at 3.35 Å) and 4 Sr (1 at 3.74, 1 at 3.87 and 2 at 3.89 Å)", "Sr2": "7 Pd (2 at 3.19, 3 at 3.23 and 2 at 3.29 Å) and 6 Sr at 3.80 to 4.02 Å", "Sr3": "6 Pd at 3.14 to 3.31 Å, 2 Cu at 3.37 Å and 6 Sr at 3.80 to 4.02 Å", "Pd1": "3 Cu (2 at 2.54 and 1 at 2.76 Å), 1 Pd at 2.88 Å and 6 Sr at 3.10 to 3.39 Å", "Pd2": "2 Pd at 2.76 Å (112° apart) and 7 Sr (2 at 3.19, 2 at 3.20 and 3 at 3.23 Å)", "Pd3": "1 Cu at 2.62 Å, 1 Pd at 2.76 Å (Cu–Pd–Pd 117°) and 7 Sr at 3.14 to 3.31 Å", "Cu": "4 Pd (2 at 2.54, 1 at 2.62 and 1 at 2.76 Å) and 6 Sr at 3.12 to 3.37 Å"}, "shortest_distances_of_other_pairs_Å": {"Cu–Cu": 3.65}, "lowest_mixture_of_other_formulas": [{"formula": "SrPd", "space_group": "Cmcm", "share_of_atoms": 0.796, "formation_energy_eV_per_atom": -0.606, "structure_is_from": "the Materials Project"}, {"formula": "SrCu13", "space_group": "Fm-3c", "share_of_atoms": 0.143, "formation_energy_eV_per_atom": -0.031, "structure_is_by_analogy": true}, {"formula": "Sr2Pd3Cu", "space_group": "R-3m", "share_of_atoms": 0.061, "formation_energy_eV_per_atom": -0.538, "structure_is_by_analogy": true}], "energy_above_that_mixture_meV_per_atom": 34}, "notes_on_the_results": {"notes": ["The relaxed crystal is itself among the listed phases, one from Alexandria.", "No lower state came from starting with parallel spins.", "Its electrons could fill whole bands, but these overlap the next by at least 0.97 eV."]}, "run_times": {"relaxation_and_ground_state": ["The learned potential PET-MAD, first guess at the structure, which DFT may not use (14 atoms): 10 s on 4 vCPUs (Intel Xeon).", "r²SCAN single point (14 atoms, 36 k-points, spin-polarised): 18 s on 4 vCPUs (AMD EPYC).", "r²SCAN single point, 4 runs (14 atoms): from 5 s (120 k-points, light settings) to 15 s (288 k-points) on 16 vCPUs (AMD EPYC), summing to 46 s.", "r²SCAN relaxation (14 atoms, 120 k-points, 5 steps): 28 s on 16 vCPUs (Intel Xeon).", "r²SCAN single point with band energies (14 atoms, 144 k-points, bands at 232 k-points): 26 s on 16 vCPUs (AMD EPYC).", "Together these used 29 vCPU-minutes."]}}